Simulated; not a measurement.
{"formula": "CaGa2Sb2", "space_group": "P6_3/mmc", "property": "band gap", "method": {"name": "HSE06, without phonons or spin–orbit coupling, but for the values that name the coupling", "program": "dft", "known_error": "In our tests HSE06 closed several narrow gaps, of up to 0.3 eV, and an optical one of 0.75 eV. A zero can also be false where the real crystal has a lower symmetry."}, "structure": {"cell": {"a": 4.265, "c": 17.459}, "sites": [["Ca", "2a", 0, 0, 0], ["Ga", "4f", "1/3", "2/3", 0.18], ["Sb", "4f", "1/3", "2/3", 0.6178]], "relaxed_in": "r²SCAN+rVV10", "starting_structure": "a guess, made by putting other elements into another crystal's structure, and relaxing or resizing it with learned potentials"}, "values": {"band_gap_eV": 0.0, "band_gap_with_spin_orbit_eV": 0.0}, "ground_state": {"method": "r²SCAN+rVV10", "program": "dft", "energy_above_hull_meV_per_atom": 13, "band_gap_eV": 0.0, "band_gap_with_spin_orbit_eV": 0.0, "magnetic_order": "none"}, "notes_on_the_results": {"notes": ["The valence and conduction bands overlap, by at least 0.25 eV.", "When HSE06 is made self-consistent with spin–orbit coupling, any gap is still under 0.05 eV."]}, "run_times": {"this_property": ["HSE06 single point with band energies (10 atoms, 98 k-points, bands at 1 k-point): 30 s on 16 vCPUs (Intel Xeon).", "HSE06+SOC single point with band energies (10 atoms, 98 k-points, bands at 1 k-point): 3.6 min on 32 vCPUs (Intel Xeon).", "Together these used 2.0 vCPU-hours."]}}